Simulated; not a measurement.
{"formula": "Cu2GaAlO4", "space_group": "P-3m1", "property": "doping limits", "method": {"name": "r²SCAN supercells of the charged native defects, at one k-point, corrected for their size, and set against HSE06's band edges", "program": "VASP 6.6.1, with our DFT code for the band edges and the permittivity, and pydefect 0.10.1 for the correction", "known_error": "Where two crystals' limits differed by 0.75 eV or more, the one with the lower value had reached the higher measured carrier density in 26 of 26 p-type pairs, mostly against three oxides, and 36 of 47 n-type ones, and in wide gaps the limits can be too hopeful by 0.7 eV or more."}, "notes": ["The limits are from vacancies of Cu, Ga, Al and O; interstitial Cu, Ga, Al and O; the antisites O on Cu, O on Ga, O on Al, Cu on O, Ga on O, Ga on Cu, Al on O, Al on Cu, Cu on Ga, Cu on Al and Ga on Al. Net charges are in brackets, with any spin. With its electrons paired, each is taken at its usual charges, or, if it has none, at growing charges of both signs, up to one that is too great for it, and beyond 4 only as far as its ions' full charges lead. Unpaired electrons are tried where one of those states has a level for them. A listed state needn't be the defect's stable one anywhere in the gap, and at a high charge may include carriers that the host traps beside it. The supercell has 96 atoms, and its images lie 10.1 Å apart. There, at one mean-value k-point, away from Γ, VASP relaxed 147 defect structures with PBEsol, and then, with r²SCAN, each defect's best at each charge that it held. A relaxation stops, often at its first step in the second functional, once it is predicted to gain under 4 meV more in the first or 8 meV in the second, and that gain is counted. One that runs out of steps may have up to 50 meV left. The size correction (after Kumagai and Oba) uses a static permittivity of 6.8 to 10.7 by axis.", "A limit is the Fermi level at which the first of these native defects costs nothing, and says nothing of whether a dopant dissolves or is shallow.", "The remaining notes are on the crystal's structure and ground state.", "r²SCAN binds monovalent Cu in oxides too weakly against divalent Cu and the metal, by about 0.1 eV for each Cu atom in our test against measurement. So it makes Cu₂O unstable against CuO and Cu, though the real one is stable.", "r²SCAN puts Cu's and Ag's filled d levels too high, so such a compound's gap is typically 0.8 to 1.5 eV too narrow, and can close."], "caution": "Some of these results are doubtful; see the notes after them.", "structure": {"cell": {"a": 2.905, "c": 11.375}, "sites": [["Cu", "2d", "1/3", "2/3", 0.2534], ["Ga", "1a", 0, 0, 0], ["Al", "1b", 0, 0, 0.5], ["O", "2d", "1/3", "2/3", 0.0905], ["O", "2d", "1/3", "2/3", 0.4167]], "relaxed_in": "r²SCAN", "starting_structure": "a calculated one from the Open Quantum Materials Database"}, "values": {"host_band_gap_eV": 2.89, "p_type_limit_above_valence_band_eV": -0.74, "n_type_limit_below_conduction_band_eV": null, "growth_for_these_limits": "the best for each doping"}, "ground_state": {"method": "r²SCAN", "program": "our DFT code", "energy_above_hull_meV_per_atom": 10, "magnetic_order": "none"}, "notes_on_the_results": {"notes": ["Aligned by the mean electrostatic potential, HSE06's valence-band top lies 0.84 eV below r²SCAN's, and its conduction-band bottom 0.31 eV above r²SCAN's, whose gap is 1.74 eV with the supercell's settings. HSE06 can make a gap this wide too narrow, and both limits too hopeful. In our tests the limits were up to 0.7 eV too hopeful in main-group oxides and nitrides, and the gaps fell shortest in salts, while those of titanates and a tantalate were about right. The chemical potentials are bounded by the crystal's competing phases, calculated in our DFT code with r²SCAN at 0 K, and by O₂ at 1000 K and 1 bar, with free energies from CODATA and the NIST-JANAF tables. Any lower form of its own formula is ignored. These energies put the crystal 10 meV per atom above its competing phases of other formulas, which is within the functional's error, so it is taken as level with them, which narrows the chemical potentials' range or fixes them.", "p-type limit: −0.74 eV, counted from the valence-band top into the gap, and so inside the band. Only with the Fermi level there would Ga on Cu (2+) cost nothing. This is with chemical potentials, counted from the elements at 0 K, of −0.10 eV for Cu, −3.05 eV for Ga, −6.17 eV for Al and −1.44 eV for O, in equilibrium with solid CuAlO₂ from the Materials Project, solid CuGaO₂ from the Materials Project, solid CuO from the Materials Project and solid Ga₂O₃ from the Materials Project.", "In that growth, with the Fermi level at the valence-band top, the formation energies, in the order in which the donors would pin it, are 1.48 eV for Ga on Cu (2+), 3.60 eV for interstitial Ga (3+), 2.49 eV for the O vacancy (2+), 2.94 eV for Al on Cu (2+), 4.85 eV for interstitial Al (3+), 1.72 eV for interstitial Cu (+), 5.71 eV for Ga on O (3+), 3.82 eV for interstitial Ga (2+, spin 1/2), 2.14 eV for Ga on Cu (+, spin 1/2), 7.57 eV for Al on O (3+), 5.72 eV for interstitial Al (2+, spin 1/2), 6.51 eV for Ga on O (2+, spin 1/2), 4.02 eV for Cu on O (+), 4.04 eV for Al on Cu (+, spin 1/2), 8.85 eV for Al on O (2+, spin 1/2), 4.64 eV for interstitial Ga (+), 7.69 eV for O on Al (+), 7.74 eV for Ga on O (+) and 10.77 eV for Al on O (+). For a lower form of Al on O (+) there is only a rough estimate from PBEsol, by which it would pin the Fermi level later. Ga on Cu (2+) has 2 O at 1.86 Å, where Cu had 2 O at 1.86 Å, and lies 0.6 Å off the site.", "n-type limit: not settled, since a calculation gave no energy for Cu on Al (2−), which might pin first. The structures that did settle put it at 0.91 eV or more, counted from the conduction-band bottom into the gap. With the Fermi level at that value, Cu on Ga (−, spin 1/2) costs nothing. This is with chemical potentials, counted from the elements at 0 K, of 0.00 eV for Cu, −2.76 eV for Ga, −5.87 eV for Al and −1.64 eV for O, in equilibrium with elemental Cu, solid CuAlO₂ from the Materials Project, solid CuGaO₂ from the Materials Project and solid Ga₂O₃ from the Materials Project.", "In that growth, with the Fermi level at the conduction-band bottom, the formation energies, in the order in which the acceptors would pin it, are −0.91 eV for Cu on Ga (−, spin 1/2), −0.79 eV for the Cu vacancy (−), −1.28 eV for the Ga vacancy (3−), −1.22 eV for the Al vacancy (3−), −0.74 eV for Cu on Ga (2−), 1.16 eV for O on Ga (4−, spin 1/2), 0.95 eV for O on Ga (3−, spin 1), 0.73 eV for the Ga vacancy (2−, spin 1/2), 0.75 eV for the Al vacancy (2−, spin 1/2), 1.95 eV for O on Ga (5−), 1.55 eV for interstitial O (2−), 1.63 eV for O on Al (2−, spin 1/2), 3.05 eV for O on Al (3−), 2.55 eV for O on Ga (2−, spin 3/2), 1.51 eV for interstitial O (−, spin 1/2), 2.52 eV for O on Cu (−), 9.31 eV for Ga on O (3−), 4.04 eV for O on Ga (−, spin 1), 13.05 eV for Al on O (3−), 8.87 eV for Ga on O (2−, spin 1/2), 5.72 eV for Cu on O (−), 6.53 eV for O on Al (−), 8.72 eV for Ga on O (−) and 12.08 eV for Al on O (−). Where a defect costs more at a greater charge, by these energies it never takes that charge with the Fermi level in the gap. For a lower form of O on Ga (5−) there is only a rough estimate from PBEsol, by which it would pin the Fermi level later. Cu on Ga (−, spin 1/2) has 6 O at 1.98 to 2.09 Å, where Ga had 6 O at 1.97 Å.", "The O vacancy (+), O on Cu (+), O on Ga (+), O on Ga (3+), O on Ga (2+), O on Al (3+), O on Al (2+), Cu on O (3+), Cu on O (2+), Ga on O (5+), Ga on O (4+), Al on O (5+) and Al on O (4+) are left out, since each doesn't hold that charge here, and takes electrons from the valence band or from distant atoms. O on Cu (3−), O on Cu (2−), O on Al (5−), O on Al (4−), Cu on O (3−), Cu on O (2−), Ga on Al (2−), Ga on Al (−) and Al on O (2−) are left out, since each doesn't hold that charge here, and gives electrons to the conduction band or to distant atoms. Whether a defect holds a charge was tested only in PBEsol or r²SCAN, so a state that is left out might be held with the Fermi level between r²SCAN's band edge and HSE06's. The p-type limit lies beyond r²SCAN's own band edge, so such a state could pin the Fermi level sooner. A hole or an electron in a wide orbital that is made of a band's own states is taken to move with that band's edge from r²SCAN to HSE06. The formation energies above include that change, which is 0.84 eV for the Ga vacancy (2−, spin 1/2), 0.84 eV for the Al vacancy (2−, spin 1/2), 0.84 eV for O on Ga (−, spin 1), 0.84 eV for O on Ga (2−, spin 3/2) and 3.35 eV for O on Al (−). Far inside a band, a charge state that wasn't calculated can form first. So may one that the defect doesn't hold at the band's edge. Such a limit can therefore be too hopeful, by up to about 1 eV."]}, "run_times": {"this_property": ["Our DFT code, r²SCAN single point (8 atoms, 128 k-points): 5 s on 4 vCPUs (AMD EPYC).", "Our DFT code, HSE06 single point with band energies (8 atoms, 128 k-points, bands at 3 k-points): 24 s on 16 vCPUs (AMD EPYC).", "Our DFT code, r²SCAN single point with band energies (8 atoms, 300 k-points, bands at 4 k-points): 7 s on 4 vCPUs (AMD EPYC).", "Our DFT code, r²SCAN DFPT Γ-point phonons, permittivity and Born charges with their ground state (8 atoms, 225 k-points, further k-points of its own for the field's response): 20 s on 16 vCPUs (AMD EPYC).", "pydefect, finite-size charge corrections, 197 runs: 2 to 4 s each on 4 vCPUs (AMD EPYC), summing to 8.6 min.", "Its runs, timed or not, include those on the perfect crystal, and any on an element, but not those behind its hull of competing phases."]}}